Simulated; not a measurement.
{"material": "amorphous SiO₂/largely crystalline HfO₂ with an oxide layer of 75% Ca and 25% Mg", "family": "dipole layers between amorphous silica and largely crystalline hafnia", "design": {"dopant": "Ca", "codopant": "Mg", "share": 25}, "added_cations_1e14_per_cm2": {"Ca": 5.44, "Mg": 1.81}, "method": "Learned potentials made this structure. NEP89 quenched the two films, and PET-MAD relaxed them, and then, with every mass set to 25 u, melted the middle of the stack at 5000 K, held it at 3200 K for 4.5 ps, cooled it to 1400 K in 9 ps and then to 100 K, and relaxed it. r²SCAN at 500 eV (PAW, Γ point, dipole correction) then relaxed it for up to 12 steps, towards 0.12 eV/Å. Atoms tagged 0 stayed where the potentials put them, and those tagged 2 moved as one body. The undoped stacks' and crystalline oxides' values were calculated beforehand in the DFT code, with the same PAW files. A threshold shift is the vacuum step of a blank, which is the same stack with a layer of HfO₂, less this stack's.", "check_against_measurements": "This method missed its check: for six elements, differences between mean shifts were 0.32 V off, where 0.25 was allowed and predicting no change gives 0.44. That supports a large change's direction, and not its size. The other quantities are unchecked. No measured shift was compared for Ca.", "limits": "There is no silicon channel, gate metal or fixed charge, and the layer was put at the interface by hand. The potentials have no explicit long-range electrostatics. PET-MAD's energies favour large dipoles more than r²SCAN's do, so it probably exaggerates differences between layers. The slab's free faces can set its gap. The melt's height is fixed by an assumed volume for each oxide, which the added thickness mostly repeats.", "note": "This is one small glass. Its step scatters from glass to glass by 0.6 to 1.2 V, depending on the layer, so only the mean of many is a prediction. A state's shares are as the DFT code divides it among the atoms, and another division would give other shares.", "zero_of_the_shifts": "The blank only adds HfO₂ to HfO₂, which should shift nothing, yet its vacuum step lies 0.26 ± 0.05 V from that of the stack with no layer, for an unknown cause. So the zero of these shifts is unsure by about that much, and those from the blank were mostly more negative than the measured ones.", "threshold_shift_of_all_cells_V": {"mean": -0.756, "standard_error": 0.079, "cells": 127, "mean_from_the_stack_with_no_layer": -0.495}, "r2SCAN": {"vacuum_step_hafnia_less_silica_eV": -1.99, "slab_gap_eV": 3.48, "highest_filled_state_shares": {"O": 0.95, "Si": 0.03, "Hf": 0.0, "Mg": 0.01, "Ca": 0.01}, "lowest_empty_state_shares": {"O": 0.39, "Si": 0.0, "Hf": 0.61, "Mg": 0.0, "Ca": 0.0}, "threshold_shift_V": 0.845, "largest_force_left_eV_per_angstrom": 0.104, "dopants": {"Ca": {"effective_coordination_number": 4.94, "oxygen_bond_angstrom": 2.35, "share_of_its_oxygens_on_Si": 0.6, "share_of_its_oxygens_on_Hf": 0.48}, "Mg": {"effective_coordination_number": 3.04, "oxygen_bond_angstrom": 1.956, "share_of_its_oxygens_on_Si": 0.71, "share_of_its_oxygens_on_Hf": 0.29}}, "Si_O_Si_bridges": 42, "oxygens_on_one_Si": 13, "O_O_bonds": 0}, "structure_from_the_learned_potentials": {"cell_angstrom": [10.5, 10.5, 28.0], "elements": "O O O O O O O O O Si O O Si Si O Si Si Si O O O O O O O Si O O O O O Si O O O O O O O O O O Si Si Si O Si O O O Si O O O Si Si O O Si Si Si O Si O Si Si O O Si O Si Si O Hf O O Hf Hf Hf O O Hf Hf O O O O Hf O O O O Hf Hf Hf Hf Hf O O O O Hf Hf O O O Hf O Hf O O O Hf Hf O O Hf O O Hf O Hf O O O Hf Hf O O O O O O Hf O O O O O O O O O O O O O O Mg Ca O O Ca O Ca Mg Ca O Ca Ca", "tags": "0110111011010100010100100010011100100001110011011111110100010000010011112111221212211112112211111122211222221222112122222212122111112212221211111111111111111111", "positions_angstrom": [[2.528, 2.356, 7.569], [8.747, 4.394, 13.058], [7.668, 2.571, 9.367], [9.384, 2.866, 5.296], [1.029, 9.891, 9.861], [1.44, 2.183, 9.87], [9.535, 0.853, 9.985], [5.701, 1.542, 7.955], [5.46, 2.055, 10.599], [1.399, 6.635, 12.464], [9.777, 0.232, 5.566], [8.913, 1.93, 14.415], [1.121, 2.605, 8.343], [9.443, 4.914, 11.416], [4.651, 5.591, 5.027], [5.046, 5.304, 8.181], [5.757, 1.38, 6.342], [9.869, 9.833, 9.594], [10.267, 6.33, 7.382], [3.654, 0.958, 14.89], [6.161, 8.542, 7.684], [0.676, 4.146, 8.187], [7.314, 8.212, 12.688], [8.3, 8.687, 6.015], [2.06, 7.514, 8.167], [2.782, 2.344, 5.951], [3.91, 4.487, 12.219], [6.246, 7.569, 5.241], [6.214, 5.723, 7.149], [0.474, 5.318, 11.931], [9.21, 8.754, 10.608], [8.865, 3.506, 14.455], [2.756, 3.814, 5.263], [6.211, 10.37, 5.867], [8.472, 6.288, 11.635], [10.495, 1.789, 7.502], [9.468, 9.701, 8.021], [2.093, 6.323, 5.858], [4.251, 1.66, 5.729], [4.502, 8.941, 9.908], [1.113, 0.828, 12.204], [6.917, 7.83, 10.077], [6.706, 8.83, 6.187], [8.045, 3.649, 5.883], [3.866, 5.263, 13.61], [3.234, 0.48, 10.612], [3.29, 5.213, 5.845], [7.761, 1.37, 11.71], [8.679, 0.532, 17.172], [4.817, 6.602, 9.098], [4.202, 9.865, 11.278], [5.445, 4.017, 9.035], [2.368, 6.015, 13.708], [2.257, 6.836, 11.118], [1.117, 7.121, 6.896], [6.172, 1.432, 11.917], [1.428, 1.684, 5.302], [7.371, 4.934, 5.055], [9.78, 4.975, 8.148], [1.627, 0.752, 10.739], [6.162, 5.963, 5.544], [6.855, 2.518, 5.906], [9.676, 9.382, 6.45], [8.59, 4.231, 7.323], [10.389, 1.69, 5.87], [5.648, 8.012, 9.148], [3.717, 4.89, 7.376], [0.492, 8.458, 6.205], [8.006, 7.835, 11.295], [9.415, 5.272, 9.684], [6.068, 2.533, 9.191], [8.66, 2.058, 10.561], [3.504, 9.128, 22.973], [4.853, 2.389, 14.904], [6.838, 2.763, 18.945], [5.054, 6.338, 13.9], [1.754, 2.727, 22.543], [1.755, 7.976, 22.541], [10.422, 4.556, 17.177], [7.006, 6.687, 22.91], [3.688, 2.707, 18.744], [3.504, 5.312, 21.443], [5.255, 7.975, 22.542], [7.188, 9.45, 15.449], [5.244, 10.348, 17.384], [3.218, 8.712, 15.545], [1.373, 8.49, 17.834], [0.008, 0.062, 21.442], [5.417, 5.317, 17.289], [3.854, 4.13, 14.872], [0.002, 3.877, 22.967], [5.253, 9.442, 21.154], [1.967, 1.683, 18.874], [5.248, 1.491, 18.706], [5.236, 6.539, 18.82], [0.03, 9.937, 17.355], [7.045, 4.113, 17.31], [3.433, 5.514, 19.303], [0.005, 6.688, 22.909], [3.506, 1.437, 22.915], [1.755, 4.191, 21.151], [7.174, 9.559, 17.376], [3.353, 9.539, 17.277], [8.757, 9.446, 21.15], [1.757, 1.465, 20.961], [8.758, 6.717, 20.955], [8.754, 2.725, 22.536], [0.006, 9.129, 22.967], [8.582, 1.643, 18.881], [7.002, 3.876, 22.962], [5.251, 1.463, 20.955], [7.006, 1.436, 22.906], [8.574, 6.834, 18.802], [1.893, 6.8, 18.789], [5.254, 6.714, 20.958], [10.152, 4.155, 15.297], [5.253, 2.726, 22.536], [8.754, 4.194, 21.148], [8.76, 1.466, 20.953], [0.004, 5.311, 21.441], [1.757, 6.713, 20.958], [7.005, 0.06, 21.44], [10.489, 0.653, 19.214], [3.505, 3.878, 22.969], [8.622, 5.725, 17.186], [7.004, 5.311, 21.441], [3.505, 0.06, 21.447], [10.486, 5.877, 19.184], [1.242, 3.251, 17.912], [3.757, 7.874, 18.403], [8.994, 3.279, 17.854], [6.706, 7.842, 18.34], [1.758, 9.44, 21.149], [8.756, 7.978, 22.538], [7.056, 0.229, 19.272], [3.504, 6.686, 22.913], [0.005, 1.436, 22.913], [5.252, 4.192, 21.147], [3.5, 0.222, 19.326], [7.005, 9.127, 22.966], [5.602, 2.55, 16.788], [7.499, 4.045, 15.311], [7.048, 5.485, 19.34], [5.902, 2.196, 13.275], [0.69, 7.836, 13.217], [9.56, 3.273, 11.047], [3.504, 9.075, 12.456], [9.098, 8.598, 18.01], [2.383, 8.222, 9.822], [7.271, 6.032, 13.659], [0.0, 9.713, 15.43], [1.86, 0.482, 17.257], [2.458, 4.579, 10.675], [1.606, 5.84, 17.042], [1.939, 10.167, 13.875], [8.763, 0.115, 14.888], [5.273, 8.689, 13.953], [5.58, 10.415, 11.95], [3.358, 4.265, 17.167], [1.366, 7.423, 15.313]]}, "structure_after_r2SCAN": {"cell_angstrom": [10.5, 10.5, 28.0], "elements": "O O O O O O O O O Si O O Si Si O Si Si Si O O O O O O O Si O O O O O Si O O O O O O O O O O Si Si Si O Si O O O Si O O O Si Si O O Si Si Si O Si O Si Si O O Si O Si Si O Hf O O Hf Hf Hf O O Hf Hf O O O O Hf O O O O Hf Hf Hf Hf Hf O O O O Hf Hf O O O Hf O Hf O O O Hf Hf O O Hf O O Hf O Hf O O O Hf Hf O O O O O O Hf O O O O O O O O O O O O O O Mg Ca O O Ca O Ca Mg Ca O Ca Ca", "tags": "0110111011010100010100100010011100100001110011011111110100010000010011112111221212211112112211111122211222221222112122222212122111112212221211111111111111111111", "positions_angstrom": [[2.528, 2.356, 7.569], [8.451, 4.413, 12.883], [7.649, 2.553, 9.379], [9.384, 2.866, 5.296], [1.019, 9.948, 9.83], [1.389, 2.244, 9.872], [9.49, 0.852, 10.009], [5.701, 1.542, 7.955], [5.43, 2.078, 10.591], [1.194, 6.697, 12.381], [9.777, 0.232, 5.566], [8.695, 2.016, 14.299], [1.121, 2.605, 8.343], [9.284, 4.933, 11.386], [4.651, 5.591, 5.027], [5.046, 5.304, 8.181], [5.757, 1.38, 6.342], [9.859, 9.857, 9.58], [10.267, 6.33, 7.382], [3.351, 1.03, 15.074], [6.161, 8.542, 7.684], [0.676, 4.146, 8.187], [7.418, 8.37, 12.723], [8.3, 8.687, 6.015], [2.06, 7.514, 8.167], [2.782, 2.344, 5.951], [3.64, 4.54, 12.061], [6.246, 7.569, 5.241], [6.214, 5.723, 7.149], [0.284, 5.352, 11.965], [9.223, 8.752, 10.566], [8.612, 3.585, 14.315], [2.756, 3.814, 5.263], [6.211, 10.37, 5.867], [8.326, 6.347, 11.537], [10.495, 1.789, 7.502], [9.468, 9.701, 8.021], [2.093, 6.323, 5.858], [4.251, 1.66, 5.729], [4.386, 8.977, 9.782], [1.041, 0.94, 12.126], [6.811, 8.035, 10.156], [6.706, 8.83, 6.187], [8.045, 3.649, 5.883], [3.673, 5.36, 13.422], [3.211, 0.597, 10.531], [3.29, 5.213, 5.845], [7.698, 1.362, 11.738], [8.374, 0.833, 16.926], [4.854, 6.6, 9.118], [4.129, 9.914, 11.134], [5.468, 4.022, 9.019], [2.222, 6.179, 13.608], [2.026, 6.858, 11.021], [1.117, 7.121, 6.896], [6.095, 1.382, 11.88], [1.428, 1.684, 5.302], [7.371, 4.934, 5.055], [9.78, 4.975, 8.148], [1.603, 0.814, 10.688], [6.162, 5.963, 5.544], [6.855, 2.518, 5.906], [9.676, 9.382, 6.45], [8.59, 4.231, 7.323], [10.389, 1.69, 5.87], [5.605, 8.048, 9.132], [3.717, 4.89, 7.376], [0.492, 8.458, 6.205], [7.985, 7.927, 11.288], [9.374, 5.267, 9.67], [6.056, 2.538, 9.183], [8.62, 2.058, 10.586], [3.188, 9.47, 22.679], [4.554, 2.466, 14.79], [6.532, 3.07, 18.708], [4.916, 6.39, 13.66], [1.439, 3.069, 22.248], [1.439, 8.318, 22.246], [10.122, 4.851, 16.945], [6.691, 7.029, 22.615], [3.366, 2.996, 18.47], [3.188, 5.654, 21.148], [4.939, 8.317, 22.247], [6.86, 9.666, 15.187], [4.984, 10.639, 17.151], [2.979, 8.868, 15.265], [1.069, 8.795, 17.465], [-0.308, 0.404, 21.148], [5.118, 5.647, 16.999], [3.631, 4.227, 14.677], [-0.313, 4.22, 22.672], [4.938, 9.784, 20.859], [1.637, 1.963, 18.582], [4.94, 1.787, 18.458], [4.915, 6.897, 18.512], [-0.302, 10.24, 17.014], [6.739, 4.415, 17.111], [3.13, 5.861, 19.016], [-0.31, 7.03, 22.615], [3.19, 1.78, 22.621], [1.44, 4.534, 20.857], [6.896, 9.87, 17.105], [3.071, 9.941, 16.867], [8.441, 9.788, 20.855], [1.441, 1.807, 20.667], [8.442, 7.059, 20.661], [8.439, 3.067, 22.241], [-0.31, 9.472, 22.672], [8.288, 1.942, 18.606], [6.686, 4.218, 22.668], [4.936, 1.805, 20.661], [6.69, 1.778, 22.612], [8.268, 7.142, 18.501], [1.606, 7.165, 18.495], [4.939, 7.056, 20.663], [9.879, 4.337, 15.089], [4.937, 3.068, 22.242], [8.438, 4.537, 20.854], [8.444, 1.808, 20.659], [-0.312, 5.653, 21.146], [1.442, 7.056, 20.663], [6.689, 0.402, 21.146], [10.179, 0.94, 18.948], [3.189, 4.221, 22.674], [8.315, 6.046, 16.868], [6.688, 5.654, 21.146], [3.189, 0.403, 21.152], [10.176, 6.205, 18.898], [0.926, 3.549, 17.663], [3.458, 8.219, 18.05], [8.691, 3.632, 17.677], [6.419, 8.16, 18.069], [1.442, 9.782, 20.855], [8.44, 8.32, 22.243], [6.752, 0.546, 19.011], [3.189, 7.029, 22.618], [-0.311, 1.779, 22.618], [4.936, 4.535, 20.852], [3.174, 0.524, 19.021], [6.69, 9.47, 22.672], [5.312, 2.829, 16.586], [7.252, 4.178, 15.13], [6.735, 5.798, 19.039], [5.68, 2.01, 13.272], [0.449, 7.924, 13.053], [9.519, 3.28, 11.043], [3.346, 9.155, 12.281], [8.806, 8.9, 17.737], [2.317, 8.263, 9.804], [7.163, 6.144, 13.595], [-0.313, 9.863, 15.113], [1.486, 0.794, 16.952], [2.155, 4.654, 10.538], [1.314, 6.116, 16.805], [1.736, 10.267, 13.753], [8.456, 0.106, 14.326], [5.067, 8.709, 13.812], [5.542, 10.349, 11.803], [3.058, 4.564, 16.925], [1.075, 7.652, 15.149]]}, "run_times": ["melt and quench of 2 cells with the learned potential PET-MAD, 64 runs (160 atoms): 1,933 to 5,438 s each on 4 vCPUs (AMD EPYC, Intel Xeon).", "r²SCAN relaxation, 127 runs (160 atoms): 93 to 488 s each on 16 vCPUs (AMD EPYC, Intel Xeon).", "HSE06 single point, 4 runs (160 atoms): 426 to 916 s each on 16 vCPUs (AMD EPYC, Intel Xeon)."]}